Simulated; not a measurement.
{"material": "ZnO with Se on 8.33% of the anion sites, stress-free", "series": ["ZnO with n Se on anion sites, in a cell of 48 formula units, stress-free: the number n changes"], "method": "Plane-wave PAW DFT in our DFT code, with static nuclei, in a neutral periodic cell of 48 formula units, Zn48O44Se4. Structures were searched with the learned potential PET-MAD, which also proposed the steps, and relaxed on r²SCAN+rVV10's forces at the k-point (¼, ¼, ¼). Values in r²SCAN, PBEsol and LDA are each relaxed again in that functional, on its own lattice, and HSE06's are single points on the r²SCAN+rVV10 structures. Energies, gaps and charges are taken on four k-points that include Γ, after a search for lower electronic states, which also tries spin in the main method, and in the others if the gap is narrow. A gap is between the last filled and the first empty level there, a defect's included. The smooth cutoff is centred at 570 eV, or 510 eV in HSE06. The cell's size and c/a are free, and it keeps its hexagonal or cubic shape. Coordinations are Hoppe's effective ones, with their weighted bond lengths. PET-MAD tried each compensating vacancy or guest anion on each site in turn, separately in each stress-free phase. The layered structure is the wurtzite's own cell, relaxed with each column's mean buckling held at zero, so it needn't be a minimum. Two cells' levels are lined up by the mean electrostatic potential at their O atoms. There is no vibrational, surface or interface energy.", "known_errors": ["The checks against measurements give mean differences, for r²SCAN+rVV10 unless another method is named. Our marks were set beforehand. A value's is in brackets, and changes between compositions or stresses have to be within 50% of their size, with 80% going the right way.", "The lattice constant a, against AlScN and GaScN films: 0.8% off on 13 values (mark 1%); the changes are 31% off; 9 of 9 go the right way. This met our marks.", "The ratio c/a, against AlScN, AlBN, GaScN and ZnMgO films: 0.9% off on 20 values (mark 1.5%); the changes are 33% off; 12 of 12 go the right way. This met our marks.", "The HSE06 gap, against AlScN, AlBN, AlYN and ZnMgO films: 12% off on 13 values (mark 10%); the changes are 39% off; 7 of 8 go the right way. This missed our marks.", "The dopant's share past which rock salt is lower than wurtzite, against where it first appears in films: 33% off on 4 values (mark 25%). This missed our marks. It's 49% against 35 to 40% in AlScN, 37% against 58% in ZnMgO, and 19% against 30% in AlCrN.", "Other dopants weren't checked, nor the effects of vacancies or strain.", "VASP's r²SCAN+rVV10 differs by 1% on 7 energies (of 339 meV per formula unit on average).", "In undoped crystals, on 33 energies (of 350 meV per formula unit on average), the differences from the RPA are 3% for r²SCAN+rVV10, 5% for r²SCAN, 9% for PBEsol, 6% for LDA and 4% for HSE06.", "A doped cell's stress-free phases are searched twice, the second time harder. So a lower form may remain.", "Another quasi-random arrangement of the dopants changed 36 energies between phases by 5% on average, and 27 meV per formula unit at most."], "energy_over_the_wurtzite_phase_meV_per_formula_unit": {"layered hexagonal (held flat)": {"r²SCAN+rVV10": 173.7, "r²SCAN": 180.3, "PBEsol": 175.4, "LDA": 183.8, "HSE06": 190.7, "methods_agree_on_the_sign": "yes"}, "rock salt": {"r²SCAN+rVV10": 242.8, "r²SCAN": 284.6, "PBEsol": 287.5, "LDA": 287.7, "HSE06": 330.6, "methods_agree_on_the_sign": "yes"}, "zinc blende": {"r²SCAN+rVV10": 20.5, "r²SCAN": 21.1, "PBEsol": 18.2, "LDA": 17.1, "HSE06": 25.9, "methods_agree_on_the_sign": "yes"}}, "lowest_of_these": {"r²SCAN+rVV10": "wurtzite", "r²SCAN": "wurtzite", "PBEsol": "wurtzite", "LDA": "wurtzite", "HSE06": "wurtzite"}, "changes": {"from": "ZnO, stress-free", "the layered hexagonal (held flat) phase's energy over the wurtzite phase's, in meV per formula unit": {"r²SCAN+rVV10": 66.1, "r²SCAN": 61.5, "PBEsol": 53.7, "LDA": 59.4, "HSE06": 59.5, "methods_agree_on_the_sign": "yes"}, "the rock salt phase's energy over the wurtzite phase's, in meV per formula unit": {"r²SCAN+rVV10": 91.1, "r²SCAN": 78.7, "PBEsol": 63.3, "LDA": 71.0, "HSE06": 67.2, "methods_agree_on_the_sign": "yes"}, "the zinc blende phase's energy over the wurtzite phase's, in meV per formula unit": {"r²SCAN+rVV10": 3.1, "r²SCAN": 3.1, "PBEsol": 4.2, "LDA": 3.9, "HSE06": 3.0, "methods_agree_on_the_sign": "yes"}, "the wurtzite phase's gap, in eV": {"r²SCAN+rVV10": -0.04, "r²SCAN": -0.06, "PBEsol": -0.06, "LDA": -0.08, "HSE06": -0.29, "methods_agree_on_the_sign": "yes"}, "the wurtzite phase's last filled and first empty levels, in eV": {"HSE06": [0.34, 0.05]}}, "phases": {"wurtzite": {"search": "PET-MAD relaxed 251 starts, of which 251 kept this phase, and r²SCAN+rVV10 refined 16.", "r²SCAN+rVV10": {"a_A": 3.282, "c_A": 5.298, "c_over_a": 1.614, "mean_u": 0.3789, "least_and_most_buckling_of_a_column_A": [0.23, 0.72], "volume_per_cation_site_A3": 24.72, "by_element": {"Zn": {"coordination": 3.8, "bond_A": 1.982, "bader_charge_e": 1.25}, "O": {"coordination": 4.0, "bond_A": 1.976, "bader_charge_e": -1.28}, "Se": {"coordination": 4.3, "bond_A": 2.397, "bader_charge_e": -0.9}}}, "r²SCAN": {"a_A": 3.294, "c_A": 5.313}, "PBEsol": {"a_A": 3.287, "c_A": 5.308}, "LDA": {"a_A": 3.244, "c_A": 5.248}, "gap_eV": {"r²SCAN+rVV10": 1.17, "r²SCAN": 1.2, "PBEsol": 0.66, "LDA": 0.73, "HSE06": 2.28}, "lowest_sites_found": [{"what": "Se", "bonded_sites": ["Zn", "Zn", "Zn", "Zn"]}, {"what": "Se", "bonded_sites": ["Zn", "Zn", "Zn", "Zn"]}, {"what": "Se", "bonded_sites": ["Zn", "Zn", "Zn", "Zn"]}, {"what": "Se", "bonded_sites": ["Zn", "Zn", "Zn", "Zn"]}]}, "layered hexagonal (held flat)": {"r²SCAN+rVV10": {"a_A": 3.453, "c_A": 4.67, "c_over_a": 1.352, "mean_u": 0.5, "least_and_most_buckling_of_a_column_A": [0.0, 0.0], "volume_per_cation_site_A3": 24.11, "by_element": {"Zn": {"coordination": 3.7, "bond_A": 2.014, "bader_charge_e": 1.27}, "O": {"coordination": 3.7, "bond_A": 1.999, "bader_charge_e": -1.3}, "Se": {"coordination": 5.0, "bond_A": 2.357, "bader_charge_e": -0.87}}}, "r²SCAN": {"a_A": 3.458, "c_A": 4.708}, "PBEsol": {"a_A": 3.449, "c_A": 4.713}, "LDA": {"a_A": 3.412, "c_A": 4.634}, "gap_eV": {"r²SCAN+rVV10": 1.31, "r²SCAN": 1.33, "PBEsol": 0.79, "LDA": 0.88, "HSE06": 2.32}, "last_filled_and_first_empty_levels'_shifts_from_the_wurtzite_phase_eV": {"HSE06": [-0.02, 0.01]}}, "rock salt": {"search": "PET-MAD relaxed 251 starts, of which 235 kept this phase, and r²SCAN+rVV10 refined 18.", "r²SCAN+rVV10": {"a_A": 4.404, "volume_per_cation_site_A3": 21.35, "by_element": {"Zn": {"coordination": 5.0, "bond_A": 2.109, "bader_charge_e": 1.29}, "O": {"coordination": 5.3, "bond_A": 2.105, "bader_charge_e": -1.33}, "Se": {"coordination": 5.6, "bond_A": 2.494, "bader_charge_e": -0.88}}}, "r²SCAN": {"a_A": 4.431}, "PBEsol": {"a_A": 4.422}, "LDA": {"a_A": 4.366}, "gap_eV": {"r²SCAN+rVV10": 1.2, "r²SCAN": 1.23, "PBEsol": 0.62, "LDA": 0.69, "HSE06": 2.03}, "last_filled_and_first_empty_levels'_shifts_from_the_wurtzite_phase_eV": {"HSE06": [0.33, 0.09]}, "lowest_sites_found": [{"what": "Se", "bonded_sites": ["Zn", "Zn", "Zn", "Zn", "Zn", "Zn"]}, {"what": "Se", "bonded_sites": ["Zn", "Zn", "Zn", "Zn", "Zn", "Zn"]}, {"what": "Se", "bonded_sites": ["Zn", "Zn", "Zn", "Zn", "Zn", "Zn"]}, {"what": "Se", "bonded_sites": ["Zn", "Zn", "Zn", "Zn", "Zn", "Zn"]}]}, "zinc blende": {"search": "PET-MAD relaxed 251 starts, of which 251 kept this phase, and r²SCAN+rVV10 refined 18.", "r²SCAN+rVV10": {"a_A": 4.622, "volume_per_cation_site_A3": 24.68, "by_element": {"Zn": {"coordination": 3.8, "bond_A": 1.984, "bader_charge_e": 1.25}, "O": {"coordination": 4.0, "bond_A": 1.976, "bader_charge_e": -1.28}, "Se": {"coordination": 4.0, "bond_A": 2.363, "bader_charge_e": -0.87}}}, "r²SCAN": {"a_A": 4.637}, "PBEsol": {"a_A": 4.629}, "LDA": {"a_A": 4.572}, "gap_eV": {"r²SCAN+rVV10": 0.8, "r²SCAN": 0.83, "PBEsol": 0.3, "LDA": 0.36, "HSE06": 1.74}, "last_filled_and_first_empty_levels'_shifts_from_the_wurtzite_phase_eV": {"HSE06": [0.4, -0.14]}, "lowest_sites_found": [{"what": "Se", "bonded_sites": ["Zn", "Zn", "Zn", "Zn"]}, {"what": "Se", "bonded_sites": ["Zn", "Zn", "Zn", "Zn"]}, {"what": "Se", "bonded_sites": ["Zn", "Zn", "Zn", "Zn"]}, {"what": "Se", "bonded_sites": ["Zn", "Zn", "Zn", "Zn"]}]}}, "r²SCAN+rVV10_structure_of_the_wurtzite_phase": {"cell_A": [[9.847, 0.0, 0.0], [0.0, 11.371, 0.0], [0.0, 0.0, 10.596]], "fractional_positions": {"Zn": "0.0008 0.9871 0.0041; 0.1646 0.2511 0.9536; 0.9729 0.1451 0.2533; 0.1687 0.4504 0.2533; 0.0008 0.9871 0.5041; 0.1646 0.2511 0.4535; 0.9729 0.1451 0.7533; 0.1687 0.4504 0.7533; 0.0271 0.5216 0.0030; 0.1735 0.7569 0.0056; 0.9992 0.6796 0.2539; 0.1694 0.9189 0.2539; 0.0271 0.5216 0.5030; 0.1735 0.7569 0.5056; 0.9992 0.6796 0.7539; 0.1694 0.9189 0.7539; 0.3344 0.0028 0.0038; 0.5016 0.2506 0.0026; 0.3608 0.1531 0.2531; 0.4984 0.4161 0.2526; 0.3344 0.0028 0.5038; 0.5016 0.2506 0.5026; 0.3607 0.1531 0.7530; 0.4983 0.4161 0.7526; 0.3365 0.5050 0.0055; 0.4965 0.7545 0.0058; 0.3369 0.6750 0.2555; 0.5035 0.9121 0.2558; 0.3365 0.5050 0.5055; 0.4965 0.7545 0.5058; 0.3369 0.6750 0.7555; 0.5035 0.9121 0.7558; 0.6631 0.9917 0.0056; 0.8312 0.2162 0.0035; 0.6634 0.1616 0.2556; 0.8355 0.4156 0.2036; 0.6631 0.9917 0.5056; 0.8312 0.2162 0.5035; 0.6634 0.1616 0.7556; 0.8355 0.4156 0.7036; 0.6393 0.5136 0.0032; 0.8306 0.7478 0.0039; 0.6656 0.6638 0.2538; 0.8265 0.9097 0.2557; 0.6393 0.5136 0.5032; 0.8306 0.7478 0.5039; 0.6656 0.6638 0.7538; 0.8265 0.9097 0.7557", "O": "0.9947 0.9836 0.1911; 0.9977 0.1480 0.4363; 0.1764 0.4281 0.4358; 0.9947 0.9836 0.6911; 0.9977 0.1480 0.9363; 0.1764 0.4281 0.9358; 0.0023 0.5187 0.1860; 0.1703 0.7535 0.1927; 0.0053 0.6831 0.4409; 0.1718 0.9191 0.4412; 0.0023 0.5187 0.6860; 0.1703 0.7535 0.6927; 0.0053 0.6831 0.9409; 0.1718 0.9191 0.9412; 0.3396 0.9918 0.1908; 0.5090 0.2518 0.1898; 0.3417 0.1640 0.4370; 0.4910 0.4149 0.4398; 0.3396 0.9918 0.6908; 0.5090 0.2518 0.6898; 0.3417 0.1640 0.9370; 0.4910 0.4149 0.9398; 0.3422 0.5122 0.1913; 0.5033 0.7503 0.1921; 0.3342 0.6703 0.4428; 0.4968 0.9163 0.4421; 0.3422 0.5122 0.6913; 0.5033 0.7503 0.6921; 0.3342 0.6703 0.9428; 0.4968 0.9163 0.9421; 0.6658 0.9964 0.1929; 0.8236 0.2386 0.1861; 0.6578 0.1545 0.4414; 0.6658 0.9964 0.6929; 0.8236 0.2386 0.6861; 0.6578 0.1545 0.9414; 0.6583 0.5027 0.1871; 0.8282 0.7476 0.1912; 0.6605 0.6749 0.4408; 0.8297 0.9132 0.4428; 0.6583 0.5027 0.6871; 0.8282 0.7476 0.6912; 0.6605 0.6749 0.9408; 0.8297 0.9132 0.9428", "Se": "0.1636 0.2526 0.1822; 0.1636 0.2526 0.6822; 0.8363 0.4139 0.4323; 0.8363 0.4139 0.9322"}}, "run_times": ["one phase's search with PET-MAD, and its r²SCAN+rVV10 relaxations in our DFT code, 6 runs (96 atoms): 326 to 3,370 s each on 8 vCPUs (AMD EPYC, AMD EPYC 9755).", "one route's r²SCAN+rVV10 relaxations and elastic bands in our DFT code, with starts and steps from PET-MAD (96 atoms): 684 s on 8 vCPUs (AMD EPYC 9755).", "r²SCAN+rVV10 single points in our DFT code, with a search for lower electronic states and Bader charges (96 atoms): 1,035 s on 8 vCPUs (AMD EPYC 9755).", "the phases, bands and saddle relaxed again in r²SCAN, in our DFT code, with steps from PET-MAD (96 atoms): 589 s on 8 vCPUs (AMD EPYC 9755).", "r²SCAN single points in our DFT code, with a search for lower electronic states (96 atoms): 221 s on 8 vCPUs (AMD EPYC 9755).", "the phases, bands and saddle relaxed again in PBEsol, in our DFT code, with steps from PET-MAD (96 atoms): 461 s on 8 vCPUs (AMD EPYC 9755).", "PBEsol single points in our DFT code, with a search for lower electronic states (96 atoms): 599 s on 8 vCPUs (AMD EPYC 9755).", "the phases, bands and saddle relaxed again in LDA, in our DFT code, with steps from PET-MAD (96 atoms): 611 s on 8 vCPUs (AMD EPYC 9755).", "LDA single points in our DFT code, with a search for lower electronic states (96 atoms): 481 s on 8 vCPUs (AMD EPYC 9755).", "HSE06 single points in our DFT code, with a search for lower electronic states (96 atoms): 98 s on one H100."]}